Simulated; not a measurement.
{"material": "amorphous W₇₉B₂₁", "nominal_atomic_percent": {"B": 21.0, "W": 79.0}, "how_its_cells_were_made": "The learned potential PET-MAD-S 1.6 cooled 6 melts of about 100 atoms (starting temperature 4500 K) at 120 K/ps, with its pressure corrected to DFT's, to 45% of their starting temperature, and then to 300 K in a few ps. VASP, in r²SCAN at one k-point, without spin, then relaxed each glass's atoms and volume at 0 K. So fast a quench leaves more disorder than a real glass has, and the composition may really crystallise or unmix.", "cell": "Number 1 of 6. One cell's values scatter about the glass's.", "atoms_in_the_cell": {"B": 22, "W": 82}, "structure": {"method": "A learned potential's quench, relaxed in r²SCAN by VASP.", "cubic_cell_side_angstrom": 11.369, "positions_angstrom": {"B": [[3.04, 9.88, 6.52], [9.83, 6.17, 6.4], [6.05, 1.1, 11.11], [8.58, 3.82, 8.52], [6.9, 1.87, 4.04], [10.7, 11.15, 4.18], [0.44, 3.42, 5.02], [7.67, 10.96, 7.61], [9.97, 1.68, 1.47], [6.11, 6.67, 8.69], [6.82, 9.16, 11.05], [0.25, 9.73, 7.81], [7.58, 7.62, 3.61], [0.67, 4.74, 8.0], [2.35, 9.18, 4.5], [1.39, 3.41, 10.78], [9.36, 4.1, 10.57], [3.54, 8.52, 7.63], [9.57, 5.34, 2.25], [3.94, 5.79, 5.23], [4.12, 2.43, 8.49], [0.16, 6.12, 6.99]], "W": [[4.99, 1.94, 4.79], [1.68, 6.8, 8.64], [6.36, 9.12, 4.75], [1.48, 8.16, 6.45], [10.19, 4.06, 6.65], [8.03, 5.88, 7.5], [9.5, 10.13, 8.89], [9.78, 1.01, 10.64], [9.2, 9.24, 0.29], [3.95, 10.85, 4.67], [9.79, 6.22, 0.15], [10.0, 3.71, 3.7], [7.88, 0.4, 1.02], [3.28, 0.81, 7.12], [0.02, 8.93, 4.21], [1.21, 2.63, 7.08], [1.88, 5.0, 5.98], [2.38, 6.95, 3.93], [0.34, 10.57, 10.58], [7.14, 10.92, 9.72], [3.05, 3.62, 0.81], [1.14, 10.99, 5.81], [9.66, 7.71, 2.61], [7.19, 8.61, 7.41], [2.67, 4.11, 8.93], [3.86, 9.06, 2.56], [4.17, 8.15, 5.49], [6.09, 5.95, 5.86], [7.59, 6.29, 1.71], [7.59, 3.15, 5.96], [8.87, 1.53, 7.91], [10.58, 10.82, 1.82], [2.36, 10.03, 8.73], [0.77, 8.5, 1.16], [6.85, 3.97, 3.42], [11.0, 3.77, 0.88], [8.68, 10.02, 3.54], [7.31, 0.23, 5.55], [7.58, 2.47, 10.22], [5.15, 8.66, 9.37], [2.36, 2.04, 4.75], [4.18, 3.69, 6.47], [5.9, 4.29, 8.31], [4.96, 2.96, 10.43], [5.49, 7.47, 0.4], [4.29, 5.78, 10.19], [1.27, 5.69, 10.99], [3.36, 1.3, 2.35], [11.12, 3.14, 9.37], [5.83, 2.17, 1.74], [10.27, 7.97, 7.56], [6.89, 8.94, 1.98], [0.09, 0.56, 8.18], [8.84, 8.0, 5.41], [4.1, 4.23, 3.57], [5.21, 10.54, 0.56], [0.43, 6.09, 2.13], [7.35, 5.24, 10.3], [1.65, 10.81, 3.07], [11.16, 6.24, 4.68], [6.03, 11.27, 3.09], [6.06, 1.56, 7.7], [10.37, 1.61, 5.64], [3.15, 6.36, 1.46], [2.84, 8.33, 10.86], [5.37, 6.74, 3.31], [8.82, 1.31, 3.41], [1.0, 1.53, 0.75], [2.68, 10.79, 0.39], [11.22, 8.1, 10.02], [8.11, 7.81, 9.73], [8.37, 3.51, 1.21], [2.21, 1.52, 9.75], [4.47, 0.29, 9.64], [8.45, 5.64, 4.48], [1.58, 4.08, 3.13], [4.03, 6.36, 7.53], [5.2, 10.36, 7.24], [10.21, 5.66, 8.99], [9.66, 10.43, 6.2], [0.21, 1.69, 3.24], [5.54, 4.78, 1.12]]}}, "density": {"method": "The volume that VASP's r²SCAN gave after the learned potential's quench.", "known_error": "Against 31 measured amorphous metals it was 3% high on average, and its root-mean-square error in a change was 9%.", "g_per_cm3": 17.3}, "resistivity": {"method": "Calculated by the Kubo–Greenwood formula, in r²SCAN without spin, by our plane-wave PAW DFT code, at 500 eV on a shifted 3×3×3 mesh. The formula's delta function is broadened to a half-width of 0.1 eV at 1/e of its height. The conductivity is averaged over the axes. The structure is VASP's relaxed one, with no thermal motion, so the temperature enters only by the Fermi function. Spin–orbit coupling, localisation beyond the cell, and a real sample's impurities, voids and surfaces are left out.", "known_error": "It narrowly missed our bar on 93 measured amorphous metals with under 40% of Mn, Fe and Co. It was about 10% low on average, and the root-mean-square error of the logarithm was 26% (32% among films), against 53% for one constant. By a split made afterwards, the 71 that are based on transition metals give 21% against 28%, with 83% of clearly different pairs in the right order, where our bar is 85%. All ten that measure over 300 µΩ cm came out at 0.4 to 0.7 of that. Only one of the 93 held nitrogen, and none was a boride or phosphide of an early transition metal.", "cautions": ["Some of these results are doubtful; see the notes after them."], "at_300_k_microohm_cm": 147.0, "at_other_broadenings_microohm_cm": {"0.05 eV": 151.0, "0.2 eV": 154.0, "0.4 eV": 150.0}, "notes_on_the_results": {"cautions": ["In this cell, the program found no broadening at which the conductivity is level at 300 K.", "Among the checked alloys that were calculated at 100 to 200 µΩ cm, one constant did as well as this method (22%), so a small difference from another such alloy may not be real."]}}, "density_of_states": {"method": "Our sums over the same levels, in r²SCAN without spin, by our plane-wave PAW DFT code, each broadened by exp(−x²/s²) with s = 0.15 eV, and counting both spins.", "known_error": "It wasn't checked against measurements. A measured Sommerfeld coefficient is larger than the bare one, by the electrons' coupling to vibrations and spins.", "at_the_fermi_level_per_ev_and_atom": 0.53}, "run_times": ["r²SCAN ground state and Kubo–Greenwood sums in our DFT code (104 atoms): 216 s on 16 vCPUs (AMD EPYC)."]}